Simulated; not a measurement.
{"formula": "Pt12Cu3Al", "space_group": "P4/mmm", "property": "Bader charges", "method": {"name": "r²SCAN, with Bader's analysis of the density", "program": "our DFT code", "known_error": "In our tests on over 100 crystals, our DFT code's and VASP's mean charges of an element differed by 0.01 e in the median, and by about 0.3 e at most, in perchlorates, where our DFT code's match a calculation with all the electrons."}, "notes": ["Sites are numbered by element in the order of the structure's list, and are given only where an element's atoms differ by 0.05 e or more.", "A Bader charge is not an oxidation state: in a salt it's usually smaller, and in an alloy it also counts how the atoms share the space.", "Our own script averages the atoms' charges, and gives any maximum of the density on a bond between two like atoms of a non-metal or metalloid to those atoms.", "Electrons between the atoms, as in an electride, count as an atom's unless the density has a maximum there.", "The values leave out spin–orbit coupling."], "values": {"mean_charges_e": {"Pt": -0.31, "Cu": 0.51, "Al": 2.23}, "charges_of_unlike_sites_e": {"Pt1": -0.17, "Pt2": -0.68, "Pt3": -0.19, "Pt4": -0.17, "Pt5": -0.46}, "mean_basin_volumes_Å3": {"Pt": 16.5, "Cu": 9.9, "Al": 4.8}}, "structure": {"cell": {"a": 3.872, "c": 15.476}, "sites": [["Pt", "1a", 0, 0, 0], ["Pt", "1b", 0, 0, 0.5], ["Pt", "2g", 0, 0, 0.2497], ["Pt", "4i", 0, 0.5, 0.1246], ["Pt", "4i", 0, 0.5, 0.375], ["Cu", "1c", 0.5, 0.5, 0], ["Cu", "2h", 0.5, 0.5, 0.2486], ["Al", "1d", 0.5, 0.5, 0.5]], "relaxed_in": "r²SCAN", "starting_structure": "a calculated one from the Alexandria database"}, "ground_state": {"method": "r²SCAN", "program": "our DFT code", "energy_above_hull_meV_per_atom": 12, "magnetic_order": "none"}, "run_times": {"this_property": ["Our DFT code, r²SCAN single point with Bader charges (16 atoms, 864 k-points): 15 s on 16 vCPUs (AMD EPYC)."]}}